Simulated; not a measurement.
{"formula": "RbFe2S3", "space_group": "Cmcm", "property": "magnetic ground state among collinear orders", "method": {"name": "r²SCAN", "program": "dft", "known_error": "On insulators without a U in our tests, it told rightly whether a magnet has a net moment or is an antiferromagnet in 124 of 135, missed measured ordered moments by 0.4 μB on average, and gave an order to 9 of 22 that really have none. Its competing phases and elements may have used one too. Put on one zero, their energies agreed within 0.13 meV per atom in nine of ten, but about one magnetic run in fifty ended in another state."}, "notes": ["The moments are spins alone, and a site's is that within a sphere whose radius is about 0.4 of its atom's shortest bond."], "caution": "Some of these results are doubtful; see the notes after them.", "structure": {"cell": {"a": 9.218, "b": 11.472, "c": 5.496}, "sites": [["Rb", "4c", 0, 0.1707, 0.25], ["Fe", "8e", 0.3553, 0, 0], ["S", "4c", 0, 0.6134, 0.25], ["S", "8g", 0.2257, 0.8911, 0.25]], "relaxed_in": "r²SCAN", "starting_structure": "a measured one from the Crystallography Open Database"}, "values": {"magnetic_order": "antiferromagnetic", "kind_of_order_is_decided_in_this_method": true, "net_moment_μB_per_formula_unit": 0.0, "site_moments_μB": {"Fe": [3.09, -3.09]}, "list_of_orders": [{"order": "the ground state's order (spins opposed in none of the Fe–Fe pairs at 2.67 Å, all at 2.75 Å and half at 6.06 Å)", "energy_meV_per_magnetic_atom": -576}, {"order": "spins opposed in none of the Fe–Fe pairs at 2.67 Å, all at 2.75 Å and all at 6.06 Å", "energy_meV_per_magnetic_atom": -574}, {"order": "spins opposed in none of the Fe–Fe pairs at 2.67 Å, all at 2.75 Å and none at 6.06 Å", "energy_meV_per_magnetic_atom": -573}, {"order": "spins opposed in all of the Fe–Fe pairs at 2.67 Å, all at 2.75 Å and all at 6.06 Å", "energy_meV_per_magnetic_atom": -375}, {"order": "parallel spins", "energy_meV_per_magnetic_atom": 0}]}, "ground_state": {"method": "r²SCAN", "program": "dft", "energy_above_hull_meV_per_atom": 0}, "notes_on_the_results": {"notes": ["By their coarse meshes of k-points, the list's energies can be several meV off.", "Spins are parallel out to 2.67 Å, and opposed in all of the Fe–Fe pairs at 2.75 Å and in all at 3.83 Å.", "This is the lowest state found from 28 collinear starts. The list's distances and energies, per Fe, are from rougher runs with fewer k-points, on one structure close to the final one. With the two compared states relaxed and with the full k-points, this state lies 513 meV per Fe below parallel spins. The list leaves out further states, from −150 up. In the list, the states at −375 and 0 are metals.", "Without a U, the gap in r²SCAN of a compound with moments on an open d shell can be several times too narrow."]}}